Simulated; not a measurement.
{"formula": "Ba3Er4O9", "space_group": "R32", "property": "infrared spectrum", "method": {"name": "r²SCAN, from the harmonic vibrations at Γ and the Born charges", "program": "our DFT code", "known_error": "In our tests of r²SCAN on 200 measured infrared and Raman lines of 41 crystals, half of the frequencies were within 1.6% and nine in ten within 7%, soft ones worst, but no intensity was compared with a measurement; none of those tests used our PAW files with 4f in the core."}, "notes": ["By symmetry, the optical modes are 7A1, seen in Raman spectra alone; 8A2, seen in infrared spectra alone; and 15E, seen in both Raman and infrared spectra.", "Only a few kinds of bond are examined in naming a mode's motion, so it may also stretch others.", "The lines are at their harmonic, transverse frequencies. Stability away from Γ wasn't calculated. Intensities are areas, averaged over directions and for a mole of the formula as it's written. A relative one has the largest as 100, and is null where symmetry forbids the line. Brackets give the direction of the field that is absorbed. Only the main shares of the kinetic energy are given.", "The remaining notes are on the crystal's structure and ground state.", "A measured crystal that otherwise matches it is reported with a distortion to a lower symmetry, which the calculated one lacks.", "Er is calculated as trivalent, with its 4f electrons held in the core, so their moment and levels are left out. Its PAW file is pslibrary's, regenerated with an added f projector that was set by agreement with VASP.", "The gap in r²SCAN is usually too narrow, but the 4f levels that are left out, above all Pr's and Tb's, can really lie inside a wide gap, and make the real one narrower still."], "caution": "Some of these results are doubtful; see the notes after them.", "structure": {"cell": {"a": 6.041, "c": 25.128}, "sites": [["Ba", "3a", 0, 0, 0], ["Ba", "6c", 0, 0, 0.4177], ["Er", "6c", 0, 0, 0.1569], ["Er", "6c", 0, 0, 0.2819], ["O", "9d", 0.5569, 0, 0], ["O", "18f", 0.0132, 0.4536, 0.4438]], "relaxed_in": "r²SCAN", "starting_structure": "a measured one from the Crystallography Open Database"}, "values": {"infrared_active_lines": 23, "strongest_line_cm-1": 249, "its_intensity_km_per_mol": 3283, "total_intensity_km_per_mol": 12370, "highest_polar_longitudinal_frequency_cm-1": 686, "lines": [{"frequency_cm-1": 21, "symmetry": "A2 (∥ c)", "relative_intensity": 4, "raman_active": false, "kinetic_energy": "Ba 81%"}, {"frequency_cm-1": 75, "symmetry": "E (⊥ c)", "relative_intensity": 9, "raman_active": true, "kinetic_energy": "Ba 41%, Er 38%, O 21%"}, {"frequency_cm-1": 79, "symmetry": "E (⊥ c)", "relative_intensity": 0, "raman_active": true, "kinetic_energy": "Ba 81%, Er 18%"}, {"frequency_cm-1": 100, "symmetry": "A2 (∥ c)", "relative_intensity": 0, "raman_active": false, "kinetic_energy": "O 79%, Ba 19%"}, {"frequency_cm-1": 105, "symmetry": "E (⊥ c)", "relative_intensity": 7, "raman_active": true, "kinetic_energy": "Ba 87%"}, {"frequency_cm-1": 107, "symmetry": "A1", "relative_intensity": null, "raman_active": true, "kinetic_energy": "Ba 72%, Er 27%"}, {"frequency_cm-1": 121, "symmetry": "A2 (∥ c)", "relative_intensity": 3, "raman_active": false, "kinetic_energy": "Ba 63%, Er 19%, O 17%"}, {"frequency_cm-1": 130, "symmetry": "A1", "relative_intensity": null, "raman_active": true, "kinetic_energy": "Er 81%"}, {"frequency_cm-1": 132, "symmetry": "E (⊥ c)", "relative_intensity": 5, "raman_active": true, "kinetic_energy": "Er 56%, Ba 32%"}, {"frequency_cm-1": 137, "symmetry": "E (⊥ c)", "relative_intensity": 2, "raman_active": true, "kinetic_energy": "Er 57%, O 27%, Ba 16%"}, {"frequency_cm-1": 163, "symmetry": "E (⊥ c)", "relative_intensity": 5, "raman_active": true, "kinetic_energy": "O 75%, Er 23%"}, {"frequency_cm-1": 175, "symmetry": "A1", "relative_intensity": null, "raman_active": true, "kinetic_energy": "O 90%"}, {"frequency_cm-1": 190, "symmetry": "E (⊥ c)", "relative_intensity": 3, "raman_active": true, "kinetic_energy": "Er 95%"}, {"frequency_cm-1": 191, "symmetry": "A2 (∥ c)", "relative_intensity": 2, "raman_active": false, "kinetic_energy": "Er 92%"}, {"frequency_cm-1": 192, "symmetry": "A1", "relative_intensity": null, "raman_active": true, "kinetic_energy": "Er 69%, O 20%"}, {"frequency_cm-1": 207, "symmetry": "E (⊥ c)", "relative_intensity": 2, "raman_active": true, "kinetic_energy": "O 73%, Er 23%"}, {"frequency_cm-1": 225, "symmetry": "E (⊥ c)", "relative_intensity": 45, "raman_active": true, "kinetic_energy": "O 89%"}, {"frequency_cm-1": 225, "symmetry": "A1", "relative_intensity": null, "raman_active": true, "kinetic_energy": "O 84%"}, {"frequency_cm-1": 249, "symmetry": "A2 (∥ c)", "relative_intensity": 100, "raman_active": false, "kinetic_energy": "O 81%, Er 17%", "motion": "stretches Er–O"}, {"frequency_cm-1": 276, "symmetry": "E (⊥ c)", "relative_intensity": 72, "raman_active": true, "kinetic_energy": "O 89%"}, {"frequency_cm-1": 326, "symmetry": "E (⊥ c)", "relative_intensity": 1, "raman_active": true, "kinetic_energy": "O 97%"}, {"frequency_cm-1": 341, "symmetry": "E (⊥ c)", "relative_intensity": 0, "raman_active": true, "kinetic_energy": "O 99%", "motion": "stretches Er–O"}, {"frequency_cm-1": 401, "symmetry": "A2 (∥ c)", "relative_intensity": 2, "raman_active": false, "kinetic_energy": "O 94%"}, {"frequency_cm-1": 402, "symmetry": "A1", "relative_intensity": null, "raman_active": true, "kinetic_energy": "O 99%", "motion": "stretches Er–O"}, {"frequency_cm-1": 453, "symmetry": "E (⊥ c)", "relative_intensity": 88, "raman_active": true, "kinetic_energy": "O 97%", "motion": "stretches Er–O"}, {"frequency_cm-1": 502, "symmetry": "E (⊥ c)", "relative_intensity": 1, "raman_active": true, "kinetic_energy": "O 99%", "motion": "stretches Er–O"}, {"frequency_cm-1": 512, "symmetry": "E (⊥ c)", "relative_intensity": 3, "raman_active": true, "kinetic_energy": "O 99%", "motion": "stretches Er–O"}, {"frequency_cm-1": 562, "symmetry": "A2 (∥ c)", "relative_intensity": 21, "raman_active": false, "kinetic_energy": "O 99%", "motion": "stretches Er–O"}, {"frequency_cm-1": 625, "symmetry": "A1", "relative_intensity": null, "raman_active": true, "kinetic_energy": "O 98%", "motion": "stretches Er–O"}, {"frequency_cm-1": 685, "symmetry": "A2 (∥ c)", "relative_intensity": 0, "raman_active": false, "kinetic_energy": "O 99%", "motion": "stretches Er–O"}]}, "ground_state": {"method": "r²SCAN", "program": "our DFT code", "energy_above_hull_meV_per_atom": 11, "magnetic_order_without_4f_moments": "none"}, "notes_on_the_results": {"notes": ["The second strongest line, at 453 cm⁻¹, is 88% as strong as the strongest, so a small error could make them change places.", "The Born charges, as means over directions and each element's atoms, are 2.70 for Ba, 3.63 for Er and −2.51 for O. A line's dipole needn't follow from the mean Born charges, since their principal values run from −3.38 to −1.80 for O.", "The polar mode at 21 cm⁻¹ is so soft that a small error in the forces would move it far.", "The remaining notes are on the crystal's structure and ground state.", "The crystal's relaxation began in space group R3 with 16 atoms in the primitive cell, and ended within 0.03 Å of the higher symmetry of space group R32."]}, "run_times": {"this_property": ["Our DFT code, r²SCAN DFPT Γ-point phonons, permittivity and Born charges with their ground state (16 atoms, 49 k-points, 64-point k-mesh for the field's response in a reduced basis): 10 min on 16 vCPUs (Intel Xeon)."]}}